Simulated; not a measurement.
{"formula": "Ti3NbAl2", "space_group": "P-3m1", "property": "orbital make-up of the electronic states", "method": {"name": "r²SCAN, with Löwdin's projections of the states", "program": "our DFT code", "known_error": "In our tests on 61 crystals, our DFT code and VASP agreed within 0.05 eV on a centre and 1 point on a share nine times in ten, but another choice of orbitals often changes a share by 10 to 60% of itself, and typically moves a centre by 0.1 eV, or by 0.3 for an early metal's d and 0.7 for a metal's p."}, "notes": ["Our DFT code projects the states on free atoms' orbitals, made orthogonal by Löwdin's method, and our own script averages over energy, so counts and shares are approximate.", "A shell's centre is the mean energy of the middle 80% of its filled states, over all its element's atoms, and its marks are the means around their 10% and 90% points. Its count includes its share of the bonds, so a formally empty shell has one too.", "Energies are from the Fermi level, and states are counted down to −17 eV. A shell may have gaps between its marks, so its centre is a mean and needn't be a level. Weight in a distant band can pull a mark far out, and the centre too.", "Densities of states are of both spins, and are converged to about 5%, except beside narrow peaks and in dips. Those at the Fermi level are averaged over about 0.1 eV, so beside a steep edge they take in its tail.", "The rest of the states lies in shells that aren't named, such as most elements' outer s, or in no orbital, as between the atoms. Most metals' empty p shells aren't projected on, so their neighbours' counts and shares take in part of that weight."], "caution": "The crystal's structure or ground state is in some doubt; see the notes after the results.", "structure": {"cell": {"a": 4.58, "c": 5.472}, "sites": [["Ti", "1a", 0, 0, 0], ["Ti", "2d", "1/3", "2/3", 0.2724], ["Nb", "1b", 0, 0, 0.5], ["Al", "2d", "1/3", "2/3", 0.7667]], "relaxed_in": "r²SCAN", "starting_structure": "a calculated one from the Materials Project"}, "values": {"filled_shells": {"Ti 3d": {"electrons_per_atom": 2.9, "centre_eV": -1.25, "lower_mark_eV": -3.5, "upper_mark_eV": -0.2}, "Nb 4d": {"electrons_per_atom": 4.5, "centre_eV": -1.49, "lower_mark_eV": -3.8, "upper_mark_eV": -0.3}, "Al 3p": {"electrons_per_atom": 2.5, "centre_eV": -2.18, "lower_mark_eV": -4.5, "upper_mark_eV": -0.7}}, "states_at_the_fermi_level_per_eV_per_atom": 0.98, "mean_states_per_eV_per_atom_in_ranges_from_the_fermi_level": {"−1.5 to 0 eV": 1.19, "−0.3 to 0 eV": 1.22, "0 to 0.3 eV": 0.57, "0 to 1.5 eV": 0.76}, "shares_at_the_fermi_level_percent": {"Ti 3d": 64, "Nb 4d": 21, "Al 3p": 9, "the rest": 7}, "states_at_the_fermi_level_per_eV_per_atom_of_its_element": {"Ti 3d": 1.25, "Nb 4d": 1.23, "Al 3p": 0.25}}, "ground_state": {"method": "r²SCAN", "program": "our DFT code", "energy_above_hull_meV_per_atom": 1, "magnetic_order": "ferromagnetic", "kind_of_order_is_decided_in_this_method": false}, "notes_on_the_results": {"notes": ["Within 1.5 eV of the Fermi level the density of states, per eV and atom and averaged over about 0.1 eV, is highest (1.49) at −1.00 eV. It stays above half of that from −1.53 to +0.08 eV, which reaches beyond those 1.5 eV. Within 1.5 eV of the Fermi level it is lowest (0.37) at +0.50 eV.", "The remaining notes are on the crystal's structure and ground state.", "The magnetic order is undecided, since the lowest states are too close to rank with confidence. DFT often gives a metal weak moments that the real one lacks, so this one's may not be real."]}, "run_times": {"this_property": ["Our DFT code, r²SCAN single point with density of states, 2 runs (6 atoms, 3,468-point k-mesh for the density of states, spin-polarised): 32 s (567 k-points) and 52 s (1,960 k-points) on 16 vCPUs (AMD EPYC)."]}}